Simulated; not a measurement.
{"formula": "Ni3TeO6", "space_group": "R3", "property": "relaxed structure and ground state", "method": {"name": "PBE+D3", "program": "dft", "in_general": "The crystal is relaxed with density functional theory in a plane-wave PAW code, using PBE+D3, with spin. That is PBE, a GGA functional, with the D3(BJ) correction for dispersion forces. DFT starts from a learned potential's guess (PET-MAD or PET-OMat) where that lies near the starting structure, and from the starting structure too where the guess goes far. A few collinear magnetic orders are tried wherever a moment survives, and the relaxation keeps the starting symmetry unless such an order lowers it. All this is at 0 K, for perfectly ordered crystals, without zero-point energy, spin–orbit coupling or a Hubbard U."}, "caution": "Some of these results are doubtful; see the notes after them.", "structure": {"cell": {"a": 5.118, "c": 13.838}, "sites": [["Ni", "3a", 0, 0, 0], ["Ni", "3a", 0, 0, 0.2022], ["Ni", "3a", 0, 0, 0.4954], ["Te", "3a", 0, 0, 0.695], ["O", "9b", 0.0281, 0.6763, 0.763], ["O", "9b", 0.0317, 0.367, 0.2662]], "relaxed_in": "PBE+D3", "starting_structure": "a measured one from the Crystallography Open Database", "before_relaxation": {"space_group": "R3", "cell": {"a": 5.109, "c": 13.767}, "sites": [["Ni", "3a", 0, 0, 0], ["Ni", "3a", 0, 0, 0.2017], ["Ni", "3a", 0, 0, 0.4939], ["Te", "3a", 0, 0, 0.6958], ["O", "9b", 0.032, 0.6917, 0.7659], ["O", "9b", 0.04, 0.3702, 0.2718]]}}, "values": {"volume_Å3_per_atom": 10.46, "density_g_per_cm3": 6.34, "formation_energy_eV_per_atom": -0.829, "band_gap_eV": 0.38, "least_direct_gap_eV": 0.52, "magnetic_order": "ferrimagnetic", "net_spin_moment_μB_per_formula_unit": 2.0, "largest_atomic_spin_moment_μB": 1.49}, "measured": ["Measured at 292 K: a = 5.109 Å and c = 13.767 Å (Becker and Berger, Acta Crystallographica E, 2006; COD 2211031). The relaxed volume is 0.9% larger. In the measured cell, the relaxed fractional coordinates put every atom within 0.08 Å of its measured place."], "notes_on_the_results": {"notes": ["Relaxed Ni₃TeO₆: space group R3, 10 atoms in the primitive cell, 10.46 Å³ per atom, 6.34 g/cm³", "Neighbours: Ni1 has 6 O (3 at 2.02 and 3 at 2.07 Å) [NiO₆ octahedron, angles 83 to 100°]. Ni2 has 6 O (3 at 2.01 and 3 at 2.16 Å) [NiO₆ octahedron, angles 79 to 102°]. Ni3 has 6 O (3 at 2.02 and 3 at 2.11 Å) [NiO₆ octahedron, angles 78 to 101°]. Te has 6 O (3 at 1.97 and 3 at 2.03 Å) [TeO₆ octahedron, angles 82 to 99°]. O1 has 1 Te at 1.97 Å and 3 Ni (1 at 2.02, 1 at 2.07 and 1 at 2.16 Å). O2 has 3 Ni (1 at 2.01, 1 at 2.02 and 1 at 2.11 Å) and 1 Te at 2.03 Å. The shortest Ni–Ni distance is 2.80 Å.", "Formation energy: −0.829 eV per atom, from ferromagnetic fcc Ni (space group Fm-3m), trigonal Te (space group P3_121) and O₂ molecules.", "D3's coefficients for Ni aren't steady in this crystal. As its lengths go from 85% to 102%, their change moves D3's energy by 14.4 meV per atom, by the program s-dftd3. In our tests of HSE06+D3, crystals in which it moved by over 8 meV per atom typically came out 2% larger in volume than in r²SCAN+rVV10, and others 3% smaller. So this cell and its energy may be false.", "Magnetism: ferrimagnetic, with a net moment of 2.00 μB per formula unit (μ₀M = 0.223 T). Spins are opposed in all of the Ni1–Ni2 pairs at 2.80 Å and in none of the Ni2–Ni3 pairs at 3.01 Å. The moments within atomic spheres, whose radii are about 0.4 of each atom's shortest bond and so grow with it, are Ni1 −1.37, Ni2 1.49, Ni3 1.44, O1 0.03, O2 0.09 μB.", "This is the lowest state found from 17 collinear starts. On the structure relaxed from parallel spins, rougher runs with fewer k-points give the states these energies in meV per Ni, by the share of pairs that are opposed: this order (all of Ni1–Ni2 at 2.82 Å, none of Ni2–Ni3 at 3.02 Å, all of Ni1–Ni2 at 3.45 Å and all of Ni1–Ni3 at 3.79 Å), −49; none of Ni1–Ni2 at 2.82 Å, none of Ni2–Ni3 at 3.02 Å, all of Ni1–Ni2 at 3.45 Å and all of Ni1–Ni3 at 3.79 Å, −44; none of Ni1–Ni2 at 2.82 Å, all of Ni2–Ni3 at 3.02 Å, none of Ni1–Ni2 at 3.45 Å and all of Ni1–Ni3 at 3.79 Å, −35; parallel, 0. With each relaxed and with the full k-points, this state lies 59 meV per Ni below parallel spins. The list leaves out further states, from −34 up.", "Band gap (PBE+D3): 0.38 eV, from the top of the valence bands at a point near k = (0, 0, 1.08) in the minority spin to the bottom of the conduction bands at Γ in the other. The least direct gap within one spin is 0.52 eV, at a point near k = (0, 0, 0.09). Here k is in the reciprocal axes of the conventional cell."], "on_the_method": {"caveats": ["D3's coefficients for Ni aren't steady in this crystal. As its lengths go from 85% to 102%, their change moves D3's energy by 14.4 meV per atom, by the program s-dftd3. In our tests of HSE06+D3, crystals in which it moved by over 8 meV per atom typically came out 2% larger in volume than in r²SCAN+rVV10, and others 3% smaller. So this cell and its energy may be false.", "D3's coefficients change steeply with this crystal's size, which may have given it a false cell, energy, modulus or magnetic order."]}}, "run_times": {"this_calculation": ["PBE+D3 single point, 14 runs: from 6 s (10 atoms, 5×5×5 k-mesh, light settings) to 32 s (10 atoms, 8×8×8 k-mesh, spin-polarised) on 4 vCPUs (Intel Xeon), summing to 3.4 min.", "PBE+D3 single point, 8 runs (20 atoms, 64 k-points, spin-polarised, light settings): 5 to 16 s each on 16 vCPUs (AMD EPYC), summing to 67 s.", "PBE+D3 relaxation, 3 runs (spin-polarised): from 6 s (10 atoms, 6×6×6 k-mesh, 6 steps) to 11 s (20 atoms, 108 k-points, 5 steps) on 16 vCPUs (AMD EPYC), summing to 24 s.", "PBE+D3 single point with band energies (10 atoms, 432 k-points, bands at 248 k-points, spin-polarised): 11 s on 16 vCPUs (AMD EPYC).", "PBE+D3 single point with band energies, 2 runs (10 atoms, 432 k-points, spin-polarised): 26 s (bands at 10 k-points) and 26 s (bands at 7 k-points) on 4 vCPUs (Intel Xeon).", "s-dftd3, D3 dispersion energies at several volumes (10 atoms): 1 s on 4 vCPUs (AMD EPYC).", "Together these used 44 vCPU-minutes."]}}